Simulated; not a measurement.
{"formula": "Sc5P4S", "space_group": "I4/m", "property": "orbital make-up of the electronic states", "method": {"name": "r²SCAN, with Löwdin's projections of the states", "program": "our DFT code", "known_error": "In our tests on 61 crystals, our DFT code and VASP agreed within 0.05 eV on a centre and 1 point on a share nine times in ten, but another choice of orbitals often changes a share by 10 to 60% of itself, and typically moves a centre by 0.1 eV, or by 0.3 for an early metal's d and 0.7 for a metal's p."}, "notes": ["Our DFT code projects the states on free atoms' orbitals, made orthogonal by Löwdin's method, and our own script averages over energy, so counts and shares are approximate.", "A shell's centre is the mean energy of the middle 80% of its filled states, over all its element's atoms, and its marks are the means around their 10% and 90% points. Its count includes its share of the bonds, so a formally empty shell has one too.", "Energies are from the Fermi level, and states are counted down to −17 eV. A shell may have gaps between its marks, so its centre is a mean and needn't be a level. Weight in a distant band can pull a mark far out, and the centre too.", "Densities of states are of both spins, and are converged to about 5%, except beside narrow peaks and in dips. Those at the Fermi level are averaged over about 0.1 eV, so beside a steep edge they take in its tail.", "The rest of the states lies in shells that aren't named, such as most elements' outer s, or in no orbital, as between the atoms. Most metals' empty p shells aren't projected on, so their neighbours' counts and shares take in part of that weight.", "The d shell of Sc is wide enough to take in part of the neighbours' states, so its weight in the filled states and at the Fermi level can be too high."], "structure": {"cell": {"a": 8.378, "c": 5.292}, "sites": [["Sc", "2a", 0, 0, 0], ["Sc", "8h", 0.1961, 0.3983, 0], ["P", "8h", 0.1008, 0.7013, 0], ["S", "2b", 0, 0, 0.5]], "relaxed_in": "r²SCAN", "starting_structure": "a calculated one from the Alexandria database"}, "values": {"filled_shells": {"Sc 3d": {"electrons_per_atom": 1.8, "centre_eV": -3.3, "lower_mark_eV": null, "upper_mark_eV": -1.2}, "P 3p": {"electrons_per_atom": 4.1, "centre_eV": -3.16, "lower_mark_eV": -4.9, "upper_mark_eV": -1.9}, "S 3p": {"electrons_per_atom": 4.8, "centre_eV": -4.89, "lower_mark_eV": -5.7, "upper_mark_eV": -3.1}}, "states_at_the_fermi_level_per_eV_per_atom": 0.19, "mean_states_per_eV_per_atom_in_ranges_from_the_fermi_level": {"−1.5 to 0 eV": 0.11, "−0.3 to 0 eV": 0.16, "0 to 0.3 eV": 0.23, "0 to 1.5 eV": 0.48}, "shares_at_the_fermi_level_percent": {"Sc 3d": 80, "P 3p": 12, "S 3p": 2, "the rest": 6}, "states_at_the_fermi_level_per_eV_per_atom_of_its_element": {"Sc 3d": 0.3, "P 3p": 0.056, "S 3p": 0.035}}, "ground_state": {"method": "r²SCAN", "program": "our DFT code", "energy_above_hull_meV_per_atom": 0, "magnetic_order": "none"}, "notes_on_the_results": {"notes": ["Part of Sc 3d lies far down, among the s bands, which pull its lower mark down to −8.3 eV, so that isn't given as a value.", "Within 1.5 eV of the Fermi level the density of states, per eV and atom and averaged over about 0.1 eV, is highest (0.90) at the upper end of that range. Within 1.5 eV of the Fermi level it is lowest (0.078) at −1.00 eV."]}, "run_times": {"this_property": ["Our DFT code, r²SCAN single point with density of states (10 atoms, 8×8×8 k-mesh, 15×15×15 k-mesh for the density of states): 31 s on 16 vCPUs (AMD EPYC)."]}}